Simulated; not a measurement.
{"formula": "YRu4P12", "space_group": "Im-3", "property": "phonon-limited electrical resistivity", "method": {"name": "Harmonic phonons and their coupling to the electrons by linear response in r²SCAN, without spin–orbit coupling, and then the Boltzmann equation, whose result our own script scales to the converged plasma energy", "program": "dft", "known_error": "In our tests it gave 0.35 to 1.6 times the measured resistivities of 37 compounds, and typically 0.85 times."}, "notes": ["The mesh of phonons stands for a supercell 14 Å wide. The electrons' smearing of 0.4 eV, with which the phonons were calculated, can hide a weak charge-density wave. For the sums over the Fermi surface, the phonons and their coupling were interpolated onto a much denser mesh.", "In our tests on 20 superconductors, λ in r²SCAN was typically 1.5 times the value inferred from experiment."], "caution": "Some of these results are doubtful; see the notes after them.", "structure": {"cell": {"a": 8.051}, "sites": [["Y", "2a", 0, 0, 0], ["Ru", "8c", 0.25, 0.25, 0.25], ["P", "24g", 0, 0.1426, 0.357]], "relaxed_in": "r²SCAN", "starting_structure": "a calculated one from the Materials Cloud three-dimensional crystals database, as copied in the data set Massive Atomic Diversity"}, "values": {"resistivity_300K_microohm_cm": 260, "resistivity_rise_300K_percent_per_K": 0.39, "resistivity_77K_microohm_cm": 30, "resistivity_of_8nm_wire_along_best_of_three_axes_300K_microohm_cm": 290, "current_weighted_mean_free_path_300K_nm": 2.6, "drude_lifetime_300K_fs": 7.2, "electronic_thermal_conductivity_by_wiedemann_franz_300K_W_per_m_K": 2.8, "plasma_energy_eV": 1.6, "root_mean_square_fermi_speed_1e6_m_per_s": 0.22, "states_of_both_spins_at_fermi_level_per_eV_per_atom": 0.32, "electron_phonon_coupling_lambda": 0.64, "transport_electron_phonon_coupling": 0.69, "phonon_energy_below_which_half_of_the_transport_coupling_lies_meV": 22, "phonon_energy_below_which_half_of_the_resistivity_at_77K_lies_meV": 19}, "ground_state": {"method": "r²SCAN", "program": "dft", "energy_above_hull_meV_per_atom": 50, "magnetic_order": "none"}, "notes_on_the_results": {"notes": ["The density of states is averaged over much less than 0.1 eV, and a mean over that range differs from it.", "In μΩ cm, the resistivity is 1207 times the transport coupling, λ_tr, over the square of the plasma energy in eV, times 0.91 for how fully 300 K excites the phonons, and times 0.89 for the rest: the current favours the states that scatter least, and the bands change within kT of the Fermi level. The rise with temperature and the value at 77 K are by Ziman's formula, which at 77 K lay 10 to 80% above the full Boltzmann equation in our tests.", "The mean free path is so short that a real crystal's resistivity would begin to saturate, below the value given. The wire is a square one along an edge of the cubic cell, whose walls scatter every electron diffusely. Wires in other directions may differ: in our two tests on cubic metals, they gave up to 7% more in NiAl, and about twice as much in ReO₃.", "The mean free path isn't scaled to the converged plasma energy, and its convergence with the mesh for the Fermi surface wasn't checked. With an eighth of the points on the mesh for the Fermi surface, the resistivity comes out within 1%, and the wire's differs by under 1%. The density of states on the mesh for the Fermi surface is 6% below the converged one, so λ is probably about as much too low. The figure that is given for the states at the Fermi level is the converged one, and not the mesh's. There were 2 runs, in which the phonons' mesh, the k-points and the Fermi surface's mesh stood for supercells of the following widths. At 14, 28 and 84 Å, the Fermi surface wasn't well resolved, and λ was 0.64. The run at 14, 28 and 112 Å gave this result. The phonons' own mesh wasn't refined.", "The Fermi level lies on a narrow peak, where the density of states is 97% above its mean over about 0.2 eV either way. The smeared phonons don't feel that peak, and scattering would wash it out, so λ may be too high."]}, "run_times": {"this_property": ["r²SCAN single point, 2 runs (17 atoms): 7 s (32 k-points) and 13 s (7×7×7 k-mesh) on 4 vCPUs (AMD EPYC).", "r²SCAN relaxation (17 atoms, 6×6×6 k-mesh, 2 steps): 7 s on 16 vCPUs (AMD EPYC).", "r²SCAN DFPT electron–phonon coupling with its ground state, Boltzmann resistivity and Eliashberg equations, 2 runs (17 atoms, 4×4×4 k-mesh, 2×2×2 q-mesh): 19 min (12×12×12 fine k- and q-mesh) and 21 min (16×16×16 fine k- and q-mesh) on 60 vCPUs (Intel Xeon).", "Together these used 40 vCPU-hours."]}}